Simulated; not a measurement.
{"formula": "NaCaTlPb", "space_group": "F-43m", "property": "band gap", "method": {"name": "HSE06, without phonons or spin–orbit coupling, but for the values that name the coupling", "program": "dft", "known_error": "In our tests HSE06 closed several narrow gaps, of up to 0.3 eV, and an optical one of 0.75 eV. A zero can also be false where the real crystal has a lower symmetry."}, "caution": "The crystal's structure or ground state is in some doubt; see the notes after the results.", "structure": {"cell": {"a": 7.682}, "sites": [["Na", "4a", 0, 0, 0], ["Ca", "4b", 0.5, 0.5, 0.5], ["Tl", "4c", 0.25, 0.25, 0.25], ["Pb", "4d", 0.75, 0.75, 0.75]], "relaxed_in": "r²SCAN", "starting_structure": "a calculated one from the Open Quantum Materials Database"}, "values": {"band_gap_eV": 0.0, "band_gap_with_spin_orbit_eV": 0.0}, "ground_state": {"method": "r²SCAN", "program": "dft", "energy_above_hull_meV_per_atom": 0, "band_gap_eV": 0.0, "band_gap_with_spin_orbit_eV": 0.0, "magnetic_order": "none"}, "notes_on_the_results": {"notes": ["The valence and conduction bands overlap, by at least 0.05 eV.", "When HSE06 is made self-consistent with spin–orbit coupling, any gap is still under 0.05 eV.", "The remaining notes are on the crystal's structure and ground state.", "The ground state's bands, in r²SCAN, touch or overlap only slightly, and that functional can close a real gap.", "Spin–orbit coupling takes the ground state's density of states at the Fermi level from 0.02 to 0.04 per eV per atom."]}, "run_times": {"this_property": ["HSE06 single point with band energies (4 atoms, 5×5×5 k-mesh, bands at 9 k-points): 20 s on 16 vCPUs (Intel Xeon).", "HSE06+SOC single point with band energies (4 atoms, 5×5×5 k-mesh, bands at 3 k-points): 54 s on 16 vCPUs (AMD EPYC).", "Together these used 20 vCPU-minutes."]}}